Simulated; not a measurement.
{"reaction": "Zr(MeCp)(NMe2)3 → Zr(MeCp)H(NMe2)2 + MeN=CH2", "what": "β-Hydride elimination from NMe2 in tris(dimethylamido)(methylcyclopentadienyl)zirconium, in the gas", "ligands": {"MeCp": "methylcyclopentadienyl", "NMe2": "dimethylamido"}, "about": "Each species is calculated as one uncharged molecule in vacuum, in its lowest form found, whatever its form in a real solid, liquid or vapour. Molecules are chosen to fill series, and some have never been made.", "series": ["β-Hydride elimination from NMe2 in M(MeCp)(NMe2)3, in the gas", "β-Hydride elimination from X in Zr(MeCp)X3, in the gas", "β-Hydride elimination from NMe2 in Zr(NMe2)3Z, in the gas"], "method": {"program": "The DFT code, in Gaussian basis sets, with all electrons and scalar relativity (X2C).", "structures": "Shapes, conformers and spins were searched with the learned potential OrbMol-v2. The lowest few of each spin were then relaxed in PBE0-D3(BJ), which also gave the harmonic vibrations. That used x2c-TZVPPall on C and H, and the energies' basis on other atoms.", "energies": "Single points on those structures, each with a search for lower electronic states, in x2c-TZVPPall (quadruple zeta from K on) with added diffuse functions, and with no counterpoise correction. Open shells are unrestricted, and so is a singlet where that lowers it. Each species has the spin that is lowest in ωB97M-V, which is the main method. ωB97M(2) is a double hybrid.", "CCSD(T)": "On restricted Hartree–Fock orbitals, in x2c-TZVPPall, plus MP2's change on going to x2c-QZVPPall with added diffuse functions. Hf to Hg instead have cc-pwCVTZ-PP and cc-pwCVQZ-PP, with core potentials. The valence is correlated, with any shells just under it, and the rest is frozen. It isn't extrapolated to a complete basis.", "thermal_terms": "An ideal gas at 1 bar, of rigid rotors with PBE0-D3(BJ)'s unscaled harmonic vibrations. The entropy of modes under about 100 cm⁻¹ is damped by Grimme's formula. Only one conformer counts, so entropies and free energies of floppy molecules are rough. All the methods share these terms, and the spin–orbit shift.", "charges_and_bond_orders": "Intrinsic charges and spin populations come from the DFT code's own form of intrinsic atomic orbitals, and bond orders are Wiberg–Mayer indices in similar orbitals.", "spin_orbit_coupling": "Its shift is that of self-consistent two-component PBE0, in a triple-zeta basis with spin–orbit core potentials on heavy atoms. A light degenerate radical has its first-order lowering instead, and a free F, Cl or Br atom has its hydride's shift plus that lowering (an atom's from the DFT code's built-in PBE atom)."}, "check_against_measurements": "This kind of step is unchecked, as the check had no such case. On 16 measured enthalpies of reductive elimination (of H2, CH4, SiH4 or a halogen, mostly from groups 13 and 14), ωB97M-V is off by a mean of 11 kJ/mol (3.7%), and passes the marks that were set beforehand.", "check_of_the_search": "Of 139 random reactions that were searched again, with 2.5 times the effort and other random starts, 0 of 263 species and 2 of 32 saddles came out over 4 kJ/mol lower. The largest fall in a barrier was 41 kJ/mol (13%). The reaction enthalpies moved by a mean of 0.1 kJ/mol (0.04%). That leaves out 1 whose repeat hadn't ended.", "products_less_reactants": {"enthalpy_at_298_K_kJ_per_mol": {"ωB97M-V": 175.6, "PBE0-D3(BJ)": 187.9, "r²SCAN-D4": 183.3, "ωB97M(2)": 179.0, "CCSD(T)": 176.8}, "agreement": "The 5 values agree on its sign. They span 12 kJ/mol, or 7% of ωB97M-V's.", "its_parts_kJ_per_mol": {"ωB97M-V electronic energy": 193.5, "spin–orbit shift": 0.0, "PBE0-D3(BJ) zero-point energy": -17.2, "heating to 298 K": -0.6}, "PBE0-D3(BJ)_entropy_at_298_K_J_per_mol_K": 168, "ωB97M-V_Gibbs_energy_at_1_bar_kJ_per_mol": {"298 K": 126, "500 K": 89, "700 K": 53}, "D3(BJ)_dispersion's_part_of_PBE0's_value_kJ_per_mol": 22.1}, "barrier": {"path": "One step, in the reactant's spin, in which a hydrogen moves from the ligand's β carbon to the centre, through a four-membered ring. No other mechanism was searched, and one may be faster.", "search": "It's the lowest found in 40 tries with the learned potential OrbMol-v2, refined in PBE0-D3(BJ). It was followed downhill to both sides in PBE0-D3(BJ) too.", "check_against_measurements": "This reaction counts as unchecked, as the check had too few cases like it. A check on 9 measured activation energies (of β-hydride elimination from alkyls of B, Al and Ga, and of the decay of SiH4, Si2H6 and GeH4) missed its marks, as only 5 gave a saddle in PBE0. With ωB97M-V added for such saddles, 9 of the same cases give one, and ωB97M-V is off by a mean of 10 kJ/mol (6.3%), and most on Si2H6, whose saddle lies under its products. Its changes between like molecules are 83% off, and too few are clear for a verdict.", "notes": ["In enthalpy the saddle lies below the separate products, so parting those takes more than this barrier."], "from_the_separate_reactants_to_the_saddle_without_tunnelling": {"enthalpy_at_298_K_kJ_per_mol": {"ωB97M-V": 174.4, "PBE0-D3(BJ)": 190.2, "r²SCAN-D4": 181.3, "ωB97M(2)": 177.1, "CCSD(T)": 174.0}, "agreement": "The 5 values agree on its sign. They span 16 kJ/mol, or 9% of ωB97M-V's.", "its_parts_kJ_per_mol": {"ωB97M-V electronic energy": 187.4, "spin–orbit shift": 0.0, "PBE0-D3(BJ) zero-point energy": -9.4, "heating to 298 K": -3.6}, "PBE0-D3(BJ)_entropy_at_298_K_J_per_mol_K": -29, "ωB97M-V_Gibbs_energy_at_1_bar_kJ_per_mol": {"298 K": 183, "500 K": 187, "700 K": 190}, "D3(BJ)_dispersion's_part_of_PBE0's_value_kJ_per_mol": -3.3}, "saddle_in_PBE0-D3(BJ)": {"imaginary_wavenumber_cm⁻¹": 163, "breaking": [{"bond": "C–H", "length_Å": 2.302, "order": 0.07}, {"bond": "Zr–N", "length_Å": 2.634, "order": 0.22}], "forming": [{"bond": "Zr–H", "length_Å": 1.935, "order": 0.66}], "moving_hydrogen's_intrinsic_charge_e": -0.36, "centre's_intrinsic_charge_e": 1.24, "atoms_Å": "Zr 0.000 0.000 0.000; C 0.136 1.214 2.180; C 1.217 1.702 1.409; C 2.664 1.569 1.738; C 0.658 2.408 0.324; C -0.754 2.385 0.443; C -1.073 1.651 1.595; H 0.234 0.616 3.074; H 3.287 1.680 0.851; H 2.884 0.599 2.184; H 2.963 2.341 2.452; H 1.225 2.882 -0.465; H -1.465 2.838 -0.230; H -2.069 1.419 1.938; C -0.164 1.239 -2.769; N 0.878 0.614 -2.406; C 1.317 -0.473 -3.254; H -0.523 2.081 -2.187; H -0.702 1.010 -3.694; H -1.486 0.151 -1.230; H 0.706 -0.567 -4.158; H 2.357 -0.313 -3.540; H 1.280 -1.405 -2.686; C 3.019 -0.796 -0.664; N 1.741 -1.193 -0.130; C 1.925 -2.398 0.647; H 3.417 -1.539 -1.375; H 3.776 -0.698 0.129; H 2.957 0.160 -1.183; H 0.999 -2.708 1.126; H 2.678 -2.259 1.440; H 2.284 -3.231 0.022; C -1.398 -2.453 0.133; N -1.138 -1.343 1.023; C -1.872 -1.484 2.245; H -2.462 -2.520 -0.132; H -1.091 -3.412 0.575; H -0.844 -2.347 -0.809; H -1.667 -0.660 2.927; H -2.957 -1.514 2.066; H -1.609 -2.417 2.764"}}, "rates": {"method": "Transition-state theory for this one path, with no tunnelling or recrossing. It's capped where the step or its reverse would outrun the collisions of hard spheres 5 Å across. It's the forward rate alone, in the high-pressure limit, so a small molecule at a reactor's pressure can be far slower, and a surface far faster. The rates aren't checked against measurements, and an error of 10 kJ/mol changes one 8-fold at 300 °C. The methods share their entropies, whose error can be tenfold too, and isn't in the spread.", "200 °C": {"log10_of_the_rate_per_s": {"ωB97M-V": -7.6, "PBE0-D3(BJ)": -9.3, "r²SCAN-D4": -8.3, "ωB97M(2)": -7.9, "CCSD(T)": -7.5}, "spread_across_methods_in_powers_of_ten": 1.8, "in_ωB97M-V": {"set_by": "the saddle", "ΔH_kJ_per_mol": 174, "log10_of_the_prefactor_of_exp(−ΔH/RT)_per_s": 11.6}}, "300 °C": {"log10_of_the_rate_per_s": {"ωB97M-V": -4.1, "PBE0-D3(BJ)": -5.5, "r²SCAN-D4": -4.7, "ωB97M(2)": -4.3, "CCSD(T)": -4.0}, "spread_across_methods_in_powers_of_ten": 1.5, "in_ωB97M-V": {"set_by": "the saddle", "ΔH_kJ_per_mol": 173, "log10_of_the_prefactor_of_exp(−ΔH/RT)_per_s": 11.7}}, "400 °C": {"log10_of_the_rate_per_s": {"ωB97M-V": -1.6, "PBE0-D3(BJ)": -2.8, "r²SCAN-D4": -2.1, "ωB97M(2)": -1.8, "CCSD(T)": -1.5}, "spread_across_methods_in_powers_of_ten": 1.3, "in_ωB97M-V": {"set_by": "the saddle", "ΔH_kJ_per_mol": 173, "log10_of_the_prefactor_of_exp(−ΔH/RT)_per_s": 11.9}}}, "species": [{"species": "Zr(MeCp)(NMe2)3", "name": "tris(dimethylamido)(methylcyclopentadienyl)zirconium", "formula": "C12H25N3Zr", "spin": "singlet", "starts_relaxed": {"by the learned potential": 32, "by DFT, until clearly higher": 2}, "in_PBE0-D3(BJ)": {"bonds_to_the_centre": [{"ligand": "MeCp", "count": 1, "binds": "by 5 of its 5 possible donor atoms", "distances_Å": {"Zr–C": [2.544, 2.549, 2.554, 2.556, 2.569]}, "sum_of_those_bonds'_orders": 1.02, "ligand's_intrinsic_charge_e": -0.38}, {"ligand": "NMe2", "count": 2, "distances_Å": {"Zr–N": 2.056}, "bond_order": 0.97, "relaxed_force_constant_N_per_m": 269, "ligand's_intrinsic_charge_e": -0.32}, {"ligand": "NMe2", "count": 1, "distances_Å": {"Zr–N": 2.069}, "bond_order": 0.89, "relaxed_force_constant_N_per_m": 252, "ligand's_intrinsic_charge_e": -0.36}], "angles_degrees": {"MeCp–Zr–N": [111, 115, 117], "N–Zr–N": [103, 104, 106]}, "centre's_charge_e": {"intrinsic": 1.36, "Bader": 2.32}, "dipole_moment_D": 0.36, "highest_filled_level_eV": -5.49, "orbital_gap_eV": 5.21, "zero_point_energy_kJ_per_mol": 934.0, "entropy_at_298_K_J_per_mol_K": 638, "strongest_harmonic_infrared_bands_[cm⁻¹,km/mol]": [[986, 358], [2946, 306], [2958, 350], [2964, 154], [2992, 212]], "atoms_Å": "Zr 0.000 0.000 0.000; C -0.306 2.519 -0.185; C -1.167 2.099 0.854; C -2.658 2.167 0.867; C -0.348 1.651 1.918; C 0.999 1.797 1.539; C 1.028 2.329 0.233; H -0.622 2.909 -1.141; H -3.099 1.254 1.271; H -3.060 2.324 -0.134; H -2.999 3.000 1.488; H -0.707 1.258 2.857; H 1.857 1.527 2.136; H 1.910 2.546 -0.351; C -1.799 0.387 -2.459; N -0.560 -0.157 -1.972; C 0.263 -0.638 -3.052; H -1.642 1.240 -3.139; H -2.380 -0.365 -3.013; H -2.431 0.734 -1.637; H 0.511 0.163 -3.766; H 1.201 -1.045 -2.672; H -0.244 -1.430 -3.622; C 3.213 -0.403 0.272; N 1.866 -0.858 0.064; C 1.837 -2.294 -0.124; H 3.860 -0.665 -0.578; H 3.665 -0.861 1.166; H 3.252 0.678 0.393; H 0.813 -2.653 -0.267; H 2.253 -2.827 0.744; H 2.421 -2.597 -1.005; C -1.062 -1.680 2.331; N -1.262 -1.338 0.948; C -2.475 -1.908 0.430; H -1.032 -2.770 2.478; H -1.861 -1.290 2.983; H -0.112 -1.283 2.701; H -2.597 -1.665 -0.627; H -2.477 -3.006 0.518; H -3.369 -1.547 0.965"}}, {"species": "Zr(MeCp)H(NMe2)2", "name": "bis(dimethylamido)hydrido(methylcyclopentadienyl)zirconium", "formula": "C10H20N2Zr", "spin": "singlet", "starts_relaxed": {"by the learned potential": 32, "by DFT, until clearly higher": 2}, "in_PBE0-D3(BJ)": {"bonds_to_the_centre": [{"ligand": "MeCp", "count": 1, "binds": "by 5 of its 5 possible donor atoms", "distances_Å": {"Zr–C": [2.508, 2.512, 2.521, 2.53, 2.545]}, "sum_of_those_bonds'_orders": 1.12, "ligand's_intrinsic_charge_e": -0.32}, {"ligand": "H", "count": 1, "distances_Å": {"Zr–H": 1.882}, "bond_order": 0.79, "relaxed_force_constant_N_per_m": 142, "ligand's_intrinsic_charge_e": -0.35}, {"ligand": "NMe2", "count": 1, "distances_Å": {"Zr–N": 2.055}, "bond_order": 0.96, "relaxed_force_constant_N_per_m": 270, "ligand's_intrinsic_charge_e": -0.31}, {"ligand": "NMe2", "count": 1, "distances_Å": {"Zr–N": 2.023}, "bond_order": 1.03, "relaxed_force_constant_N_per_m": 303, "ligand's_intrinsic_charge_e": -0.25}], "angles_degrees": {"H–Zr–MeCp": [106], "H–Zr–N": [104, 107], "MeCp–Zr–N": [111, 120], "N–Zr–N": [108]}, "centre's_charge_e": {"intrinsic": 1.22, "Bader": 2.21}, "dipole_moment_D": 2.18, "highest_filled_level_eV": -6.0, "orbital_gap_eV": 5.49, "zero_point_energy_kJ_per_mol": 737.6, "entropy_at_298_K_J_per_mol_K": 546, "strongest_harmonic_infrared_bands_[cm⁻¹,km/mol]": [[963, 115], [992, 125], [1582, 334], [2965, 249], [3004, 172]], "atoms_Å": "Zr 0.000 0.000 0.000; C 0.982 2.219 -0.650; C 1.711 1.243 -1.373; C 1.763 1.098 -2.857; C 2.425 0.483 -0.423; C 2.157 0.995 0.870; C 1.276 2.080 0.724; H 0.329 2.958 -1.092; H 2.506 1.780 -3.281; H 2.040 0.086 -3.149; H 0.802 1.330 -3.316; H 3.066 -0.358 -0.648; H 2.552 0.611 1.797; H 0.854 2.667 1.525; H 0.415 -1.131 1.446; C -1.634 -1.348 -2.323; N -0.435 -1.303 -1.528; C 0.555 -2.232 -2.009; H -2.372 -0.630 -1.958; H -2.097 -2.345 -2.303; H -1.433 -1.108 -3.378; H 0.195 -3.269 -1.950; H 1.468 -2.181 -1.408; H 0.828 -2.042 -3.059; C -2.250 2.295 0.684; N -1.692 0.988 0.502; C -2.619 -0.070 0.840; H -1.517 3.062 0.436; H -2.573 2.458 1.721; H -3.131 2.452 0.044; H -3.511 -0.065 0.198; H -2.148 -1.062 0.722; H -2.947 -0.015 1.886"}}, {"species": "MeN=CH2", "name": "N-methylmethanimine", "formula": "C2H5N", "smiles": "C=NC", "spin": "singlet"}], "run_times": ["search over shapes, conformers and spins, with the learned potential OrbMol-v2, 3 runs (8 to 41 atoms): 23 to 439 s each on 4 vCPUs (AMD EPYC).", "PBE0-D3(BJ) relaxations and vibrations, in the DFT code, 2 runs (33 to 41 atoms): 558 to 1,257 s each on 16 vCPUs (AMD EPYC).", "single points in four functionals, with PBE0's charges and bond orders, in the DFT code, 3 runs (33 to 41 atoms): 271 to 393 s each on 16 vCPUs (AMD EPYC).", "PBE0-D3(BJ) relaxations and vibrations, in the DFT code (8 atoms): 34 s on 4 vCPUs (AMD EPYC).", "single points in four functionals, with PBE0's charges and bond orders, in the DFT code (8 atoms): 23 s on 4 vCPUs (AMD EPYC).", "PBE0 single points without and with spin–orbit coupling, in the DFT code, 3 runs (33 to 41 atoms): 43 to 49 s each on 16 vCPUs (AMD EPYC).", "CCSD(T) in a triple-zeta basis, and MP2 in a quadruple-zeta one, in the DFT code, 3 runs (33 to 41 atoms): 85 to 173 s each on one H200.", "PBE0 single points without and with spin–orbit coupling, in the DFT code (8 atoms): 4 s on 4 vCPUs (AMD EPYC).", "CCSD(T) in a triple-zeta basis, and MP2 in a quadruple-zeta one, in the DFT code (8 atoms): 6 s on 8 vCPUs (AMD EPYC).", "search for the saddle point, with the learned potential OrbMol-v2 (41 atoms): 2,682 s on 4 vCPUs (AMD EPYC).", "PBE0-D3(BJ) saddle search and vibrations, in the DFT code (41 atoms): 2,061 s on 16 vCPUs (AMD EPYC)."]}